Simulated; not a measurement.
{"formula": "SrMgPaN3", "space_group": "P2_1/m", "property": "electric field gradients and quadrupole couplings", "method": {"name": "r²SCAN", "program": "dft", "known_error": "In our tests on 74 crystals, 83 quadrupole couplings of various elements lay typically 10% from the measured ones, and within 25% four times in five, though small ones can be far off."}, "notes": ["The gradients are for atoms at rest. Vzz is the tensor's principal value of largest size. A coupling is the size of eQVzz/h, for the isotope's tabulated quadrupole moment Q (Stone, IAEA, INDC(NDS)-0833, 2021). A site's number counts its element's sites in the structure's order. The gradients are calculated with harder PAW data than usual, which can change the gradients at elements other than Pa by about a tenth.", "Spin–orbit coupling is left out, which can move the gradients at and beside Pa. In our tests it moved some heavy elements' by next to nothing, and Bi's in Bi₂Se₃ by over half.", "The remaining notes are on the crystal's structure and ground state.", "Few compounds of Pa have been made, so a missing competing phase is likelier than usual.", "The gap in r²SCAN is typically 20 to 30% too narrow, by our tests.", "With spin–orbit coupling a gap in r²SCAN is usually too narrow, so it needn't be nearer the real one than the gap without."], "caution": "Some of these results are doubtful; see the notes after them.", "structure": {"cell": {"a": 6.387, "b": 3.627, "c": 8.922, "beta": 102.19}, "sites": [["Sr", "2e", 0.1444, 0.25, 0.1927], ["Mg", "2e", 0.8365, 0.25, 0.4431], ["Pa", "2e", 0.368, 0.25, 0.8327], ["N", "2e", 0.043, 0.25, 0.6588], ["N", "2e", 0.5473, 0.25, 0.2853], ["N", "2e", 0.707, 0.25, 0.0083]], "relaxed_in": "r²SCAN", "starting_structure": "a calculated one from the Alexandria database"}, "values": {"sites": {"Sr": {"Vzz_1e21_V_per_m2": -9.0, "asymmetry": 0.15, "isotope": "87Sr", "quadrupole_coupling_size_MHz": 66.4, "highest_NQR_line_MHz": 11.0}, "Mg": {"Vzz_1e21_V_per_m2": -3.69, "asymmetry": 0.52, "isotope": "25Mg", "quadrupole_coupling_size_MHz": 17.8, "highest_NQR_line_MHz": 5.09}, "Pa": {"Vzz_1e21_V_per_m2": 52.7, "asymmetry": 0.67, "Vzz_axis": "at 59° to its shortest bond (to N)"}, "N1": {"Vzz_1e21_V_per_m2": -1.2, "asymmetry": 0.96, "isotope": "14N", "quadrupole_coupling_size_MHz": 0.594, "highest_NQR_line_MHz": 0.589}, "N2": {"Vzz_1e21_V_per_m2": -1.76, "asymmetry": 0.34, "isotope": "14N", "quadrupole_coupling_size_MHz": 0.869, "highest_NQR_line_MHz": 0.725}, "N3": {"Vzz_1e21_V_per_m2": 1.45, "asymmetry": 0.23, "isotope": "14N", "quadrupole_coupling_size_MHz": 0.716, "highest_NQR_line_MHz": 0.578}}}, "ground_state": {"method": "r²SCAN", "program": "dft", "energy_above_hull_meV_per_atom": 69, "magnetic_order": "none"}, "notes_on_the_results": {"notes": ["Where the asymmetry is near 1, Vzz's sign and axis say little."]}, "run_times": {"this_property": ["r²SCAN single point with electric field gradients (12 atoms, 168 k-points, 800 eV cutoff): 1.7 min on 4 vCPUs (Intel Xeon)."]}}